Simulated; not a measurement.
{"formula": "CdZnSe2", "space_group": "I-42d", "property": "Raman spectrum", "method": {"name": "harmonic modes at Γ, from force constants by displacements in r²SCAN+rVV10, and Born charges and Raman tensors by perturbation theory in r²SCAN, with Placzek's formula for a powder's areas at 532 nm and 300 K, off resonance", "program": "The DFT code, with our own scripts for the modes, their symmetries and their areas", "known_error": "In our tests on 40 insulators, half of 110 measured Raman lines were met within 1.4%, and nine in ten within 7%; the line of largest area was the one that is measured strongest in 8 of 10 crystals (whose spectra we took from memory), and no efficiency was set against a measured one."}, "notes": ["Strongest means of largest area. Widths aren't calculated, and a narrow line may stand taller.", "Only a few kinds of bond are examined in naming a mode's motion, so it may also stretch others.", "The remaining notes are on the crystal's structure and ground state.", "The gap in r²SCAN+rVV10 is typically 20 to 30% too narrow, by our tests."], "caution": "Some of these results are doubtful; see the notes after them.", "values": {"lines_allowed_by_symmetry": 13, "strongest_line_cm-1": 63, "strongest_line_percent_of_area": 54, "strongest_line_efficiency_1e-9_per_cm_per_sr": 240, "total_efficiency_1e-9_per_cm_per_sr": 440, "lines": [{"frequency_cm-1": 49, "symmetry": "E", "area_percent_of_strongest": null, "kinetic_energy_and_motion": "Cd 58%, Se 31%"}, {"frequency_cm-1": 62, "symmetry": "B1", "area_percent_of_strongest": "<1", "kinetic_energy_and_motion": "Cd 58%, Se 23%, Zn 19%"}, {"frequency_cm-1": 63, "symmetry": "B2", "area_percent_of_strongest": 100, "kinetic_energy_and_motion": "Cd 39%, Zn 33%, Se 27%"}, {"frequency_cm-1": 79, "symmetry": "E", "area_percent_of_strongest": 13, "kinetic_energy_and_motion": "Zn 46%, Se 34%, Cd 20%"}, {"frequency_cm-1": 153, "symmetry": "E", "area_percent_of_strongest": 6, "kinetic_energy_and_motion": "Cd 52%, Zn 36%"}, {"frequency_cm-1": 170, "symmetry": "B1", "area_percent_of_strongest": "<1", "kinetic_energy_and_motion": "Zn 46%, Cd 39%, Se 15%"}, {"frequency_cm-1": 176, "symmetry": "A1", "area_percent_of_strongest": 52, "kinetic_energy_and_motion": "Se 100%"}, {"frequency_cm-1": 177, "symmetry": "B2", "area_percent_of_strongest": "<1", "kinetic_energy_and_motion": "Se 63%, Cd 26%"}, {"frequency_cm-1": 184, "symmetry": "E", "area_percent_of_strongest": 2, "kinetic_energy_and_motion": "Se 62%, Cd 30%"}, {"frequency_cm-1": 198, "symmetry": "E", "area_percent_of_strongest": 2, "kinetic_energy_and_motion": "Se 51%, Zn 43%; stretches Zn–Se"}, {"frequency_cm-1": 211, "symmetry": "E", "area_percent_of_strongest": 4, "kinetic_energy_and_motion": "Se 63%, Zn 36%; stretches Zn–Se"}, {"frequency_cm-1": 214, "symmetry": "B1", "area_percent_of_strongest": "<1", "kinetic_energy_and_motion": "Se 62%, Zn 36%; stretches Zn–Se"}, {"frequency_cm-1": 220, "symmetry": "B2", "area_percent_of_strongest": 6, "kinetic_energy_and_motion": "Se 63%, Zn 36%; stretches Zn–Se"}], "optical_modes_by_where_symmetry_allows_them": {"Raman": "A1 + 3B1", "Raman and infrared": "3B2 + 6E", "neither Raman nor infrared": "2A2"}, "mean_electronic_permittivity": 6.49}, "structure": {"cell": {"a": 5.895, "c": 11.604}, "sites": [["Cd", "4a", 0, 0, 0], ["Zn", "4b", 0, 0, 0.5], ["Se", "8d", 0.278, 0.25, 0.125]], "relaxed_in": "r²SCAN+rVV10", "starting_structure": "a calculated one from the Alexandria database"}, "ground_state": {"method": "r²SCAN+rVV10", "program": "dft", "energy_above_hull_meV_per_atom": 4, "magnetic_order": "none"}, "notes_on_the_results": {"notes": ["Its lines under 50 cm⁻¹ aren't counted among the strongest, in the shares or in the efficiencies. They lie close to the laser's own line, and their areas go nearly as the inverse square of an unsure frequency. As calculated, and in percent of the strongest line above 50 cm⁻¹, the area is 5 at 49 cm⁻¹.", "In the vibration at 63 cm⁻¹, with the largest move of an atom taken as 0.1 Å, the first-order changes of length include −0.02 to +0.02 Å for Zn–Se (2.45 Å long) and −0.02 to +0.02 Å for Cd–Se (2.64 Å long).", "With a least direct gap of only 1.36 eV in r²SCAN+rVV10, the Raman strengths are rough, and in our test a gap of 1.2 eV gave ZnO the wrong strongest line. They grow fast as a gap narrows, so any error in the gap shows in them, and a laser of 2.33 eV that is near the real gap, or above it, gives other strengths, by resonance.", "Polar modes are given at their transverse frequencies, with only the Raman area that is scattered within about 15 cm⁻¹ of those. Their longitudinal and oblique waves scatter at other frequencies, up to 240 cm⁻¹, and are left out of the lines, the total and the shares.", "A separate calculation of its harmonic spectrum, by frozen waves, found no imaginary mode at its own wavevectors."]}, "run_times": {"this_property": ["r²SCAN+rVV10 finite-difference Γ-point phonons with their ground state (8 atoms, 147 k-points): 49 s on 16 vCPUs (AMD EPYC).", "r²SCAN DFPT permittivity and Born charges with their ground state (8 atoms, 147 k-points, further k-points of its own for the field's response): 32 s on 16 vCPUs (AMD EPYC).", "r²SCAN DFPT Raman tensors and χ⁽²⁾ with their ground state (8 atoms, 4×4×4 k-mesh, 8×8×8 k-mesh for the density and further k-points of its own for the field's response): 5.7 min on 16 vCPUs (AMD EPYC).", "Together these used 1.9 vCPU-hours."]}}